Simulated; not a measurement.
{"formula": "Cu2ScSb2O4Se2", "space_group": "I4/mmm", "property": "Bader charges", "method": {"name": "r²SCAN+rVV10, with Bader's analysis of the density", "program": "our DFT code", "known_error": "In our tests on over 100 crystals, our DFT code's and VASP's mean charges of an element differed by 0.01 e in the median, and by about 0.3 e at most, in perchlorates, where our DFT code's match a calculation with all the electrons."}, "notes": ["A Bader charge is not an oxidation state: in a salt it's usually smaller, and in an alloy it also counts how the atoms share the space.", "Our own script averages the atoms' charges, and gives any maximum of the density on a bond between two like atoms of a non-metal or metalloid to those atoms.", "Electrons between the atoms, as in an electride, count as an atom's unless the density has a maximum there.", "The values leave out spin–orbit coupling."], "values": {"mean_charges_e": {"Cu": 0.4, "Sc": 2.15, "Sb": 1.88, "O": -1.33, "Se": -0.68}, "mean_basin_volumes_Å3": {"Cu": 12.1, "Sc": 8.5, "Sb": 17.4, "O": 12.3, "Se": 24.0}}, "structure": {"cell": {"a": 3.689, "c": 24.229}, "sites": [["Cu", "4d", 0, 0.5, 0.25], ["Sc", "2a", 0, 0, 0], ["Sb", "4e", 0, 0, 0.4026], ["O", "8g", 0, 0.5, 0.053], ["Se", "4e", 0, 0, 0.1849]], "relaxed_in": "r²SCAN+rVV10", "starting_structure": "a calculated one from the Alexandria database"}, "ground_state": {"method": "r²SCAN+rVV10", "program": "our DFT code", "energy_above_hull_meV_per_atom": 14, "magnetic_order": "none"}, "notes_on_the_results": {"notes": ["The remaining notes are on the crystal's structure and ground state.", "The ground state's Fermi level lies about 0.4 eV below a gap of about 0.3 eV, with 1 hole between them for every 11 atoms."]}, "run_times": {"this_property": ["Our DFT code, r²SCAN+rVV10 single point with Bader charges (11 atoms, 512 k-points): 33 s on 4 vCPUs (AMD EPYC)."]}}